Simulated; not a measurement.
{"formula": "Cu2InGaS4", "space_group": "I-4", "property": "point defect", "of": {"defect": "Mg on In's site"}, "method": {"name": "HSE06 supercell at one k-point, with the atoms held where r²SCAN left them after a search in PBEsol, and corrected for its size", "program": "VASP 6.6.1, with our DFT code for the band gap and the permittivities, and pydefect 0.10.1 for the correction", "known_error": "Only two deep acceptors' levels were checked, which were 0.06 and 0.13 eV deeper than measured."}, "notes": ["Charges from +1 to −1 were calculated, in a supercell of 48 atoms whose images lie 10.1 Å apart. There, at one mean-value k-point, away from Γ, VASP relaxed six defect structures with PBEsol, and then, with r²SCAN, the best at each charge that the defect held. A relaxation stops, often at its first step in the second functional, once it is predicted to gain under 4 meV more in the first or 8 meV in the second, and that gain is counted. One that runs out of steps may have up to 50 meV left. The size correction (after Kumagai and Oba) uses a static permittivity of 10.3 to 10.9 by axis.", "Only the nearest neighbours are listed, so longer bonds may be left out.", "The remaining notes are on the crystal's structure and ground state.", "r²SCAN puts Cu's and Ag's filled d levels too high, so such a compound's gap is typically 0.6 to 1.1 eV too narrow, and can close."], "caution": "Some of these results are doubtful; see the notes after them.", "structure": {"cell": {"a": 5.416, "c": 10.839}, "sites": [["Cu", "2a", 0, 0, 0], ["Cu", "2c", 0, 0.5, 0.25], ["In", "2b", 0, 0, 0.5], ["Ga", "2d", 0, 0.5, 0.75], ["S", "8g", 0.2342, 0.2363, 0.8685]], "relaxed_in": "r²SCAN", "starting_structure": "a calculated one from the Open Quantum Materials Database"}, "values": {"host_band_gap_eV": 1.67, "stable_charges": [0, -1], "transition_levels": [{"charges": "0/-1", "above_valence_band_eV": null, "below_conduction_band_eV": null}]}, "ground_state": {"method": "r²SCAN", "program": "our DFT code", "energy_above_hull_meV_per_atom": 4, "magnetic_order": "none"}, "notes_on_the_results": {"notes": ["VASP then ran HSE06 on two of the defect's structures and on the perfect cell, with the atoms held. Those are the states that were stable in r²SCAN or might become so, and the hybrid hasn't tested any other charge. The valence-band top is the perfect cell's highest level, moved by r²SCAN's step from its k-point to the true top, and the gap of 1.7 eV is HSE06's by our DFT code.", "A carrier is widely spread in the hybrid. In so small a cell its exchange with itself and the size correction then make its level too deep, so that isn't settled. In our tests such acceptors came out 0.15 to 0.35 eV deeper than measured.", "As the Fermi level rises through the gap, the defect's charge goes from 0 to −1. (0/−1) isn't settled, and came out 0.09 eV above the valence-band top and 1.58 eV below the conduction-band bottom. No positive state was found to be stable in the gap.", "Counting from the valence-band top, the study from r²SCAN's energies, in the same gap, has (0/−1) shallow, about 0.079 eV from the valence-band top by a hydrogen-like model.", "At a charge of −1, it has 4 S at 2.43 Å, where In had 4 S at 2.48 Å. At a charge of 0, with one unpaired electron and 43% of the atoms' spin on four Cu and two S, it has 4 S at 2.42 Å, where In had 4 S at 2.48 Å.", "At a charge of 0 a carrier has a wide orbital, which in so small a cell gains up to 0.14 eV too much by exchange with itself, so it may be bound that much less."]}, "run_times": {"this_property": ["Our DFT code, r²SCAN single point (8 atoms, 75 k-points): 11 s on 4 vCPUs (AMD EPYC).", "Our DFT code, HSE06 single point (8 atoms, 5×5×5 k-mesh): 37 s on 16 vCPUs (AMD EPYC).", "Our DFT code, r²SCAN single point with band energies (8 atoms, 128 k-points, bands at 4 k-points): 14 s on 4 vCPUs (AMD EPYC).", "Our DFT code, r²SCAN DFPT Γ-point phonons, permittivity and Born charges with their ground state (8 atoms, 245 k-points, further k-points of its own for the field's response): 67 s on 16 vCPUs (AMD EPYC).", "pydefect, finite-size charge corrections, 6 runs: 3 s each on 4 vCPUs (AMD EPYC), summing to 18 s.", "Its runs, timed or not, include those on the perfect crystal, and the semilocal search for the defect's structures."]}}